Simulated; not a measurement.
{"formula": "Ca2CdOsO6", "space_group": "R3", "property": "electric field gradients and quadrupole couplings", "method": {"name": "r²SCAN", "program": "dft", "known_error": "These runs use the DFT code's usual PAW data, as the ground state did."}, "notes": ["The gradients are for atoms at rest. Vzz is the tensor's principal value of largest size. A coupling is the size of eQVzz/h, for the isotope's tabulated quadrupole moment Q (Stone, IAEA, INDC(NDS)-0833, 2021). A site's number counts its element's sites in the structure's order.", "Spin–orbit coupling is left out, which can move the gradients at and beside Os. In our tests it moved some heavy elements' by next to nothing, and Bi's in Bi₂Se₃ by over half.", "We haven't compared a gradient at Os with measurement, so the known error doesn't cover it.", "The gradients are those of the magnetic state, whose order, uneven filling of the orbitals or slight distortion can give a site a gradient or an asymmetry that the structure's symmetry forbids. Where it makes a site's atoms differ, the largest is given. An NQR line leaves out the hyperfine field of that order, which would split it.", "The gradient at Os depends on how its open d shell is filled, which spin–orbit coupling, left out here, can change. In our tests on four salts of Fe with nearly degenerate d orbitals, the splittings were mostly 1.6 to 3 times too large.", "The remaining notes are on the crystal's structure and ground state.", "Without a U, r²SCAN can turn an insulating oxide or halide with moments into a metal.", "The magnetic orders were compared without spin–orbit coupling, which is strong on Os, and can change which is lowest.", "r²SCAN can give a metal moments that are too large, or that the real one lacks, and can choose the wrong order."], "caution": "The crystal's structure or ground state is in some doubt; see the notes after the results.", "values": {"sites": {"Ca1": {"Vzz_1e21_V_per_m2": 3.8, "asymmetry": 0.0, "isotope": "43Ca", "quadrupole_coupling_size_MHz": 3.75, "highest_NQR_line_MHz": 0.803}, "Ca2": {"Vzz_1e21_V_per_m2": 1.97, "asymmetry": 0.0, "isotope": "43Ca", "quadrupole_coupling_size_MHz": 1.94, "highest_NQR_line_MHz": 0.416}, "Cd": {"Vzz_1e21_V_per_m2": 4.17, "asymmetry": 0.0}, "Os": {"Vzz_1e21_V_per_m2": 17.9, "asymmetry": 0.0, "Vzz_axis": "along c", "isotope": "189Os", "quadrupole_coupling_size_MHz": 371, "highest_NQR_line_MHz": 186}, "O1": {"Vzz_1e21_V_per_m2": 5.71, "asymmetry": 0.39, "isotope": "17O", "quadrupole_coupling_size_MHz": 3.54, "highest_NQR_line_MHz": 1.03}, "O2": {"Vzz_1e21_V_per_m2": 7.31, "asymmetry": 0.22, "isotope": "17O", "quadrupole_coupling_size_MHz": 4.52, "highest_NQR_line_MHz": 1.34}}}, "structure": {"cell": {"a": 5.633, "c": 14.202}, "sites": [["Ca", "3a", 0, 0, 0], ["Ca", "3a", 0, 0, 0.4957], ["Cd", "3a", 0, 0, 0.2255], ["Os", "3a", 0, 0, 0.7136], ["O", "9b", 0.0212, 0.4082, 0.45], ["O", "9b", 0.0806, 0.6979, 0.2944]], "relaxed_in": "r²SCAN", "starting_structure": "a calculated one from the Alexandria database"}, "ground_state": {"method": "r²SCAN", "program": "dft", "energy_above_hull_meV_per_atom": 22, "magnetic_order": "ferromagnetic"}, "notes_on_the_results": {"notes": ["By Löwdin's projections in the DFT code, Os's d orbitals hold 5.58 electrons, and dxy + dx²−y² − (dxz + dyz)/2 − dz² is +0.15, with z along the axis of Vzz. These counts move charge from anions to cations, so they compare only between sites with like neighbours, and to about 0.03 electron. A positive imbalance makes Vzz more positive, but uneven p orbitals, which aren't counted, often outweigh it.", "At Ca1, Ca2, Cd, O1 and O2, a coarser mesh of k-points may change the gradient by up to a quarter, or by 0.04 × 10²¹ V/m² where it is small.", "The remaining notes are on the crystal's structure and ground state.", "The Os ions lie on a symmetry axis and, by a rough count from the net moment, may have their d level partly filled. Uniform strains that split it led to no clearly lower state, but no run started from a Jahn–Teller distortion that alternates from ion to ion. So r²SCAN could have missed a gap that needs such a distortion, or an order of the orbitals or charges."]}, "run_times": {"this_property": ["r²SCAN single point with electric field gradients (10 atoms, 15×15×15 k-mesh, spin-polarised): 85 s on 16 vCPUs (Intel Xeon).", "r²SCAN single point with electric field gradients on a coarser k-mesh as a check (10 atoms, 12×12×12 k-mesh, spin-polarised): 89 s on 16 vCPUs (Intel Xeon).", "r²SCAN single point (10 atoms, 1,024 k-points, spin-polarised): 22 s on 16 vCPUs (AMD EPYC).", "Together these used 52 vCPU-minutes."]}}